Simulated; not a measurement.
{"formula": "CuInSb2Se5", "space_group": "Cmc2_1", "property": "orbital make-up of the electronic states", "method": {"name": "r²SCAN+rVV10, with Löwdin's projections of the states", "program": "our DFT code", "known_error": "In our tests on 61 crystals, our DFT code and VASP agreed within 0.05 eV on a centre and 1 point on a share nine times in ten, but another choice of orbitals often changes a share by 10 to 60% of itself, and typically moves a centre by 0.1 eV, or by 0.3 for an early metal's d and 0.7 for a metal's p."}, "notes": ["Our DFT code projects the states on free atoms' orbitals, made orthogonal by Löwdin's method, and our own script averages over energy, so counts and shares are approximate.", "A shell's centre is the mean energy of the middle 80% of its filled states, over all its element's atoms, and its marks are the means around their 10% and 90% points. Its count includes its share of the bonds, so a formally empty shell has one too.", "Energies are from the valence-band top, and states are counted down to −12 eV, or −17 for In 5s, In 5p, Sb 5s, Sb 5p and Se 4p. A shell may have gaps between its marks, so its centre is a mean and needn't be a level. Weight in a distant band can pull a mark far out, and the centre too.", "The shares of the highest filled and the lowest empty state are means over any states that are degenerate with them. Those within 0.3 eV can differ, since a flatter band nearby can outweigh that state.", "The rest of the states lies in shells that aren't named, such as most elements' outer s, or in no orbital, as between the atoms. Most metals' empty p shells aren't projected on, so their neighbours' counts and shares take in part of that weight.", "These states are calculated without spin–orbit coupling, which would split In 5p, Sb 5p and Se 4p.", "The remaining notes are on the crystal's structure and ground state.", "r²SCAN+rVV10 puts Cu's and Ag's filled d levels too high, so such a compound's gap is typically 0.6 to 1.1 eV too narrow, and can close."], "structure": {"cell": {"a": 3.905, "b": 18.358, "c": 12.484}, "sites": [["Cu", "4a", 0, 0.0682, 0], ["In", "4a", 0, 0.2767, 0.4421], ["Sb", "4a", 0, 0.3981, 0.207], ["Sb", "4a", 0, 0.4061, 0.8025], ["Se", "4a", 0, 0.0051, 0.167], ["Se", "4a", 0, 0.1306, 0.4464], ["Se", "4a", 0, 0.189, 0.0748], ["Se", "4a", 0, 0.2082, 0.7778], ["Se", "4a", 0, 0.4622, 0.3993]], "relaxed_in": "r²SCAN+rVV10", "starting_structure": "a calculated one from the Alexandria database"}, "values": {"filled_shells": {"Cu 3d": {"electrons_per_atom": 9.7, "centre_eV": -2.03, "lower_mark_eV": -3.5, "upper_mark_eV": -0.8}, "In 5s": {"electrons_per_atom": 1.0, "centre_eV": -6.27, "lower_mark_eV": -12.4, "upper_mark_eV": -3.3}, "In 5p": {"electrons_per_atom": 1.6, "centre_eV": null, "lower_mark_eV": null, "upper_mark_eV": -1.7}, "Sb 5s": {"electrons_per_atom": 1.9, "centre_eV": -8.94, "lower_mark_eV": -12.8, "upper_mark_eV": -2.5}, "Sb 5p": {"electrons_per_atom": 2.5, "centre_eV": null, "lower_mark_eV": null, "upper_mark_eV": -1.6}, "Se 4p": {"electrons_per_atom": 4.5, "centre_eV": -3.17, "lower_mark_eV": -6.2, "upper_mark_eV": -0.9}}, "shares_within_0.3_eV_of_the_valence_band_top_percent": {"Se 4p": 55, "Cu 3d": 38, "Sb 5p": 2, "In 5p": 1, "the rest": 2}, "shares_within_0.3_eV_of_the_conduction_band_bottom_percent": {"Sb 5p": 46, "Se 4p": 27, "In 5s": 13, "In 5p": 3, "Cu 3d": 1, "Sb 5s": 1, "the rest": 9}, "shares_of_the_highest_filled_state_percent": {"Se 4p": 58, "Cu 3d": 40, "In 5p": 1, "the rest": 1}, "shares_of_the_lowest_empty_state_percent": {"Sb 5p": 53, "Se 4p": 21, "Cu 3d": 3, "In 5s": 2, "Sb 5s": 2, "In 5p": 2, "the rest": 17}}, "ground_state": {"method": "r²SCAN+rVV10", "program": "our DFT code", "energy_above_hull_meV_per_atom": 62, "magnetic_order": "none"}, "notes_on_the_results": {"notes": ["Part of In 5p lies far down, among the s bands, which pull its lower mark down to −13.6 eV, and can pull its centre too, which comes out at −6.23 eV, so neither is given as a value.", "Part of Sb 5p lies far down, among the s bands, which pull its lower mark down to −11.0 eV, and can pull its centre too, which comes out at −4.39 eV, so neither is given as a value."]}, "run_times": {"this_property": ["Our DFT code, r²SCAN+rVV10 single point with density of states (18 atoms, 192 k-points, 1,125-point k-mesh for the density of states): 3.0 min on 16 vCPUs (AMD EPYC)."]}}